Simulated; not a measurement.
{"formula": "Sb2Se3", "space_group": "C2/m", "property": "point defect", "of": {"defect": "Se on Sb's site", "site": ["Sb", "4i", 0.1142, 0, 0.4524]}, "method": {"name": "HSE06 supercell at one k-point, with the atoms held where r²SCAN+rVV10 left them after a search in PBEsol, and corrected for its size", "program": "VASP 6.6.1, with our DFT code for the band gap and the permittivities, our DFT code for the step to the valence-band top, and pydefect 0.10.1 for the correction", "known_error": "This sort of defect wasn't checked systematically, but donors' levels deeper than 0.1 eV were 0.3 eV from measured ones on average, and anion vacancies' 0.5 eV. Any check of this hybrid's levels against measurement, here or in the notes, used r²SCAN's step from the supercell's highest filled level to the valence-band top. None was repeated with the hybrid's own step, which is used here. That step is calculated in our DFT code, and is taken to be the same in VASP."}, "notes": ["Charges from +1 to −1 were calculated, in a supercell of 50 atoms whose images lie 9.9 Å apart. There, at one mean-value k-point, away from Γ, VASP relaxed 13 defect structures with PBEsol, and then, with r²SCAN+rVV10, the best at each charge that the defect held. A relaxation stops, often at its first step in the second functional, once it is predicted to gain under 4 meV more in the first or 8 meV in the second, and that gain is counted. One that runs out of steps may have up to 50 meV left. The size correction (after Kumagai and Oba) uses a static permittivity of 19 to 121 by axis. Of two sites it is on the one that is lowest at a charge of +1, by 0.03 eV in PBEsol. Its other charges were started only there, and on another site its levels may differ.", "Only the nearest neighbours are listed, so longer bonds may be left out.", "The remaining notes are on the crystal's structure and ground state.", "Without spin–orbit coupling, a narrow gap in r²SCAN+rVV10 of a compound of Sb, Te, Hg or Tl can be too wide as well as too narrow."], "caution": "The crystal's structure or ground state is in some doubt; see the notes after the results.", "values": {"host_band_gap_eV": 0.83, "stable_charges": [1, -1], "transition_levels": [{"charges": "+1/-1", "above_valence_band_eV": 0.28, "below_conduction_band_eV": 0.55}]}, "structure": {"cell": {"a": 14.096, "b": 4, "c": 9.913, "beta": 96.68}, "sites": [["Sb", "4i", 0.1142, 0, 0.4524], ["Sb", "4i", 0.3044, 0, 0.8632], ["Se", "4i", 0.1245, 0, 0.9616], ["Se", "4i", 0.2761, 0, 0.3452], ["Se", "4i", 0.4689, 0, 0.7088]], "relaxed_in": "r²SCAN+rVV10", "starting_structure": "a guess, made by putting other elements into another crystal's structure, and relaxing or resizing it with learned potentials"}, "ground_state": {"method": "r²SCAN+rVV10", "program": "our DFT code", "energy_above_hull_meV_per_atom": 16, "magnetic_order": "none"}, "notes_on_the_results": {"notes": ["VASP then ran HSE06 on three of the defect's structures and on the perfect cell, with the atoms held. Those are the states that were stable in r²SCAN or might become so, and the hybrid hasn't tested any other charge. The valence-band top is the perfect cell's highest level, moved by HSE06's own step from its k-point to the true top, and the gap of 0.8 eV is HSE06's by our DFT code. These values leave out spin–orbit coupling, which narrows the ground state's gap by 0.07 eV. The step from the perfect cell's highest filled level to the valence-band top is 0.30 eV, by two HSE06 runs in our DFT code on r²SCAN+rVV10's structures: the perfect supercell at its one k-point, and the crystal's own cell on a k-mesh. Having only one k-point shifts that level, usually downwards through the exact exchange, and counting the step from it cancels that error.", "As the Fermi level rises through the gap, the defect's charge goes from +1 to −1. (+1/−1) lies 0.28 eV above the valence-band top and 0.55 eV below the conduction-band bottom. It takes more than one electron at once (negative U), and there the charge 0 lies 0.22 eV higher.", "Counting from the valence-band top, the study from r²SCAN+rVV10's energies, in the same gap, has (+1/−1) at 0.30 eV.", "At a charge of +1, it has 5 Se at 2.43 to 3.20 Å, where Sb had 5 Se at 2.63 to 3.11 Å, and lies 0.5 Å off the site. At a charge of −1, it has 3 Se at 2.39 to 2.89 Å, where Sb had 5 Se at 2.63 to 3.11 Å (of which 2 Se are now 3.82 to 4.04 Å away), and lies 1.0 Å off the site.", "The remaining notes are on the crystal's structure and ground state.", "The crystal lies 16 meV per atom above another structure of this formula, a measured one (COD 1537807) in space group Pnma, whose strongest bonds, judged by their lengths, form chains."]}, "run_times": {"this_property": ["Our DFT code, r²SCAN single point, 2 runs (10 atoms): 9 s (40 k-points) and 14 s (144 k-points) on 4 vCPUs (AMD EPYC).", "Our DFT code, r²SCAN single point with band energies (10 atoms, 96 k-points, bands at 141 k-points): 16 s on 16 vCPUs (AMD EPYC).", "Our DFT code, r²SCAN single point with band energies, 4 runs (10 atoms): from 12 s (96 k-points, bands at 10 k-points) to 18 s (96 k-points, bands at 39 k-points) on 4 vCPUs (AMD EPYC), summing to 61 s.", "Our DFT code, HSE06 single point with band energies (10 atoms, 60 k-points, bands at 7 k-points): 3.3 min on 16 vCPUs (AMD EPYC).", "Our DFT code, r²SCAN DFPT Γ-point phonons, permittivity and Born charges with their ground state (10 atoms, 144 k-points, further k-points of its own for the field's response): 2.8 min on 16 vCPUs (AMD EPYC).", "pydefect, finite-size charge corrections, 14 runs: 2 to 3 s each on 4 vCPUs, summing to 35 s.", "Our DFT code, HSE06 single point of the perfect supercell for the step to the valence-band top (50 atoms, 1 k-point): 13 s on 16 vCPUs (Intel Xeon).", "Our DFT code, HSE06 single point with band edges for the step to the valence-band top (10 atoms, 84 k-points): 28 s on 16 vCPUs (Intel Xeon).", "Its runs, timed or not, include those on the perfect crystal, and the semilocal search for the defect's structures."]}}